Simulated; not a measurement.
{"formula": "LiTl2SnBr5", "space_group": "Cmc2_1", "property": "relaxed structure and formation energy", "method": {"name": "r²SCAN+rVV10", "program": "our DFT code"}, "notes": ["The values with spin–orbit coupling rest on a further run, with no atom moved. All the others leave it out. In our tests on six compounds, our DFT code and VASP differed by 0.01 eV per atom on average in the coupling's effect on the formation energy.", "The hull is built from a list of measured and predicted phases of these elements, in the same method. Most of those were relaxed by a learned potential and then loosely by DFT, which in a few left the potential's cell as it was.", "Without spin–orbit coupling, which lowers free atoms of Tl, Pb, Bi and Po, the cohesive energy is too high.", "A label such as Tl1 counts that element's sites, in the structure's order.", "The formation energy is relative to bcc Li, hcp Tl, grey Sn and solid Br₂.", "Our list of phases has no other structure of this formula, so none was compared.", "Without spin–orbit coupling, the gap in r²SCAN+rVV10 of a halide of Tl or Pb is typically about 10% too narrow.", "With spin–orbit coupling a gap in r²SCAN+rVV10 is usually too narrow, so it needn't be nearer the real one than the gap without."], "caution": "Some of these results are doubtful; see the notes after them.", "structure": {"cell": {"a": 4.392, "b": 18.762, "c": 13.461}, "sites": [["Li", "4a", 0, 0.0399, 0], ["Tl", "4a", 0, 0.3731, 0.0823], ["Tl", "4a", 0, 0.3979, 0.7311], ["Sn", "4a", 0, 0.3111, 0.3773], ["Br", "4a", 0, 0.0145, 0.6678], ["Br", "4a", 0, 0.166, 0.4045], ["Br", "4a", 0, 0.1769, 0.0314], ["Br", "4a", 0, 0.2156, 0.7325], ["Br", "4a", 0, 0.4886, 0.4192]], "relaxed_in": "r²SCAN+rVV10", "before_relaxation": {"source": "a calculated one from the Alexandria database", "space_group": "Cmc2_1", "cell": {"a": 4.422, "b": 19.162, "c": 14.398}, "sites": [["Li", "4a", 0, 0.054, 0], ["Tl", "4a", 0, 0.3713, 0.1124], ["Tl", "4a", 0, 0.4074, 0.765], ["Sn", "4a", 0, 0.2942, 0.404], ["Br", "4a", 0, 0.0048, 0.6553], ["Br", "4a", 0, 0.1439, 0.4329], ["Br", "4a", 0, 0.1873, 0.0457], ["Br", "4a", 0, 0.2176, 0.761], ["Br", "4a", 0, 0.4563, 0.4097]]}}, "values": {"formation_energy_eV_per_atom": -1.081, "energy_above_hull_meV_per_atom": 18, "cohesive_energy_eV_per_atom": 2.99, "band_gap_eV": 2.41, "gap_is_direct": false, "least_direct_gap_eV": 2.64, "density_g_per_cm3": 5.59, "volume_Å3_per_atom": 30.81, "magnetic_order": "none", "formation_energy_with_spin_orbit_eV_per_atom": -1.038, "band_gap_with_spin_orbit_eV": 2.31, "least_direct_gap_with_spin_orbit_eV": 2.53, "dimensions_of_bonding": 3, "is_polar": true, "nearest_neighbours_Å": {"Li–Br": 2.48, "Sn–Br": 2.75, "Tl–Br": 3.21}, "neighbours": {"Li": "4 Br (1 at 2.48, 2 at 2.51 and 1 at 2.61 Å) [LiBr₄ tetrahedron, angles 105 to 122°]", "Tl1": "8 Br at 3.25 to 3.74 Å", "Tl2": "8 Br at 3.21 to 3.74 Å", "Sn": "6 Br at 2.75 to 3.38 Å", "Br1": "1 Li at 2.48 Å and 4 Tl (2 at 3.21 and 2 at 3.25 Å)", "Br2": "1 Sn at 2.75 Å and 4 Tl (2 at 3.33 and 2 at 3.42 Å)", "Br3": "1 Li at 2.61 Å, 2 Sn at 3.03 Å and 3 Tl at 3.74 Å", "Br4": "2 Sn at 2.98 Å (95° apart) and 3 Tl at 3.42 Å", "Br5": "2 Li at 2.51 Å (122° apart), 2 Tl at 3.31 and 3.40 Å and 1 Sn at 3.38 Å"}, "shortest_distances_of_other_pairs_Å": {"Li–Sn": 3.92, "Li–Tl": 3.98}, "lowest_mixture_of_other_formulas": [{"formula": "Tl3SnBr5", "space_group": "P2_12_12_1", "share_of_atoms": 0.6, "formation_energy_eV_per_atom": -0.927, "structure_is_by_analogy": true}, {"formula": "LiBr", "space_group": "Fm-3m", "share_of_atoms": 0.222, "formation_energy_eV_per_atom": -1.736, "structure_is_from": "the Materials Project"}, {"formula": "TlSn2Br5", "space_group": "I4/mcm", "share_of_atoms": 0.178, "formation_energy_eV_per_atom": -0.884, "structure_is_from": "the Materials Project"}], "energy_above_that_mixture_meV_per_atom": 18}, "notes_on_the_results": {"notes": ["DFT reaches this structure both by itself and after a learned potential has taken the relaxation's first steps. No distortion of lower symmetry was looked for, except any that an order of spins or orbitals brings, so the crystal may be unstable against one.", "The crystal's relaxation moved far from the starting structure.", "Through its 4 Br, Li shares edges with 4 Tl and 2 Sn, and corners with 2 Li (Li–Br–Li 122°) and 3 Tl. Through its 8 Br, Tl1 shares faces with 3 Tl, edges with 2 Li, 3 Tl and 3 Sn, and corners with 1 Li, 4 Tl and 3 Sn. Through its 8 Br, Tl2 shares faces with 3 Tl, edges with 2 Li, 3 Tl and 3 Sn, and corners with 2 Li, 4 Tl and 3 Sn. Through its 6 Br, Sn shares edges with 2 Li, 6 Tl and 2 Sn, and corners with 6 Tl.", "No moments survive from a start with parallel spins.", "The band gap is indirect, from the zone-boundary point k = (0, 1, 0) to Γ. The least direct gap lies at the zone-boundary point k = (0, 1, 0). Here k is in the reciprocal axes of the conventional cell."], "on_the_method": {"known_error": "On compounds with a large volume per atom in our tests, it missed measured formation enthalpies by 0.06 eV per atom and volumes by 1.7% on average. Its competing phases and elements may have used any of our builds. Put on one zero, their energies agreed within 0.13 meV per atom in nine of ten, but about one magnetic run in fifty ended in another state."}}, "run_times": {"relaxation_and_ground_state": ["The learned potential PET-MAD, first guess at the structure, which DFT may not use (18 atoms): 11 s on 4 vCPUs (AMD EPYC).", "Our DFT code, r²SCAN+rVV10 single point, 3 runs (18 atoms, 20 k-points): from 20 s to 38 s (spin-polarised) on 4 vCPUs (Intel Xeon), summing to 92 s.", "Our DFT code, r²SCAN+rVV10 relaxation, 3 runs (18 atoms): from 10 s (80 k-points, 2 steps) to 20 s (20 k-points, 14 steps) on 16 vCPUs (AMD EPYC), summing to 42 s.", "Our DFT code, r²SCAN+rVV10 relaxation (18 atoms, 10 k-points, 11 steps): 55 s on 4 vCPUs (Intel Xeon).", "Our DFT code, r²SCAN+rVV10 single point with band energies (18 atoms, 20 k-points, bands at 54 k-points): 17 s on 16 vCPUs (AMD EPYC).", "Our DFT code, r²SCAN+rVV10 single point with band energies (18 atoms, 20 k-points, bands at 10 k-points): 33 s on 4 vCPUs (Intel Xeon).", "Our DFT code, r²SCAN+rVV10+SOC single point with band energies, 2 runs (18 atoms, 20 k-points): 13 s (bands at 9 k-points) and 15 s (with a search for the band edges over many further k-points) on 16 vCPUs (AMD EPYC).", "Together these used 36 vCPU-minutes."]}}